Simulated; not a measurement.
{"formula": "CdS", "space_group": "P4_2/mnm", "property": "spin–orbit splittings at the band edges", "method": {"name": "r²SCAN with spin–orbit coupling", "program": "dft", "known_error": "In our tests on 11 semiconductors with no atom heavier than tellurium, r²SCAN's split-off energies were typically 5% under the measured ones (in Carrier and Wei, arXiv:cond-mat/0403409), while its gaps are usually too narrow, and its spin splittings have had only one test against measurement (Sakano et al., arXiv:1205.3005)."}, "notes": ["The bands, and so the gap, were made self-consistent with spin–orbit coupling, with no atom moved.", "The crystal has an inversion, which with time reversal keeps every level twofold, so no band's spins are split.", "The remaining notes are on the crystal's structure and ground state.", "The gap in r²SCAN+rVV10 is typically 20 to 30% too narrow, by our tests."], "caution": "The crystal's structure or ground state is in some doubt; see the notes after the results.", "structure": {"cell": {"a": 7.077, "c": 4.196}, "sites": [["Cd", "4f", 0.1783, 0.1783, 0], ["S", "4g", 0.1852, 0.8148, 0]], "relaxed_in": "r²SCAN+rVV10", "starting_structure": "a calculated one from the Alexandria database"}, "values": {"r²SCAN_gap_without_the_coupling_eV": 1.76, "r²SCAN_gap_with_the_coupling_eV": 1.74, "valence_top_at": "Γ", "conduction_bottom_at": "Γ", "valence_spin_splitting_meV": 0, "valence_spin_splitting_coefficient_α_eV_Å": 0, "conduction_spin_splitting_meV": 0, "conduction_spin_splitting_coefficient_α_eV_Å": 0}, "measured": ["Measured on CdS (wurtzite, P63mc): band gap 2.41 eV (direct).", "Measured on CdS (wurtzite, P63mc): band gap 2.42 eV (at Γ).", "Measured on CdS (phase not stated): band gap 2.43 eV (298 K, direct, bulk value)."], "ground_state": {"method": "r²SCAN+rVV10", "program": "dft", "energy_above_hull_meV_per_atom": 47, "magnetic_order": "none"}, "notes_on_the_results": {"notes": ["Without the coupling, neither edge is a threefold level that lies clear of the other bands, so no split-off energy is given.", "The remaining notes are on the crystal's structure and ground state.", "The crystal lies 47 meV per atom above another structure of this formula, a measured one (COD 1011054) in space group P6_3mc."]}, "run_times": {"this_property": ["r²SCAN single point, 2 runs (8 atoms): 6 s (48 k-points) and 11 s (180 k-points) on 4 vCPUs (AMD EPYC).", "r²SCAN single point with band energies, 2 runs (8 atoms, 48 k-points): 7 s (bands at 3 k-points) and 12 s (bands at 47 k-points) on 4 vCPUs (AMD EPYC).", "r²SCAN+SOC single point with band energies (8 atoms, 48 k-points, with a search for the band edges over many further k-points): 7 s on 16 vCPUs (AMD EPYC).", "Together these used 4.3 vCPU-minutes."]}}